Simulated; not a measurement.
{"formula": "Bi2MgRuO6", "space_group": "P2_1/c", "property": "orbital make-up of the electronic states", "method": {"name": "r²SCAN, with Löwdin's projections of the states", "program": "our DFT code", "known_error": "In our tests on 61 crystals, our DFT code and VASP agreed within 0.05 eV on a centre and 1 point on a share nine times in ten, but another choice of orbitals often changes a share by 10 to 60% of itself, and typically moves a centre by 0.1 eV, or by 0.3 for an early metal's d and 0.7 for a metal's p."}, "notes": ["Our DFT code projects the states on free atoms' orbitals, made orthogonal by Löwdin's method, and our own script averages over energy, so counts and shares are approximate.", "A shell's centre is the mean energy of the middle 80% of its filled states, over all its element's atoms, and its marks are the means around their 10% and 90% points. Its count includes its share of the bonds, so a formally empty shell has one too.", "What a shell has below the lowest energy that is counted, as in the 2s bands of N, O and F, is left out, so its count can be short.", "Energies are from the valence-band top, and states are counted down to −12 eV, or −17 for Bi 6s. A shell may have gaps between its marks, so its centre is a mean and needn't be a level. Weight in a distant band can pull a mark far out, and the centre too.", "The shares of the highest filled and the lowest empty state are means over any states that are degenerate with them. Those within 0.3 eV can differ, since a flatter band nearby can outweigh that state.", "The rest of the states lies in shells that aren't named, such as most elements' outer s, or in no orbital, as between the atoms. Most metals' empty p shells aren't projected on, so their neighbours' counts and shares take in part of that weight.", "These states are calculated without spin–orbit coupling, which would split Bi 6p.", "The remaining notes are on the crystal's structure and ground state.", "The magnetic orders were compared without spin–orbit coupling, which is strong on Ru, and can change which is lowest.", "r²SCAN can choose the wrong magnetic order, or give one to a crystal that really has none."], "caution": "The crystal's structure or ground state is in some doubt; see the notes after the results.", "values": {"filled_shells": {"Bi 6s": {"electrons_per_atom": 1.8, "centre_eV": -9.34, "lower_mark_eV": -11.1, "upper_mark_eV": -2.2}, "Bi 6p": {"electrons_per_atom": 1.3, "centre_eV": -4.79, "lower_mark_eV": -6.6, "upper_mark_eV": -1.7}, "Ru 4d": {"electrons_per_atom": 5.9, "centre_eV": -3.41, "lower_mark_eV": -6.5, "upper_mark_eV": -0.3}, "O 2p": {"electrons_per_atom": 5.0, "centre_eV": -3.91, "lower_mark_eV": -6.4, "upper_mark_eV": -1.8}}, "shares_within_0.3_eV_of_the_valence_band_top_percent": {"Ru 4d": 63, "O 2p": 26, "Bi 6p": 8, "Bi 6s": 1, "the rest": 1}, "shares_within_0.3_eV_of_the_conduction_band_bottom_percent": {"Ru 4d": 66, "O 2p": 26, "Bi 6p": 5, "Bi 6s": 1, "the rest": 2}, "shares_of_the_highest_filled_state_percent": {"Ru 4d": 63, "O 2p": 27, "Bi 6p": 7, "Bi 6s": 2, "the rest": 1}, "shares_of_the_lowest_empty_state_percent": {"Ru 4d": 70, "O 2p": 22, "Bi 6p": 5, "the rest": 2}}, "structure": {"cell": {"a": 5.468, "b": 5.739, "c": 9.504, "beta": 123.51}, "sites": [["Bi", "4e", 0.2276, 0.0661, 0.7281], ["Mg", "2a", 0, 0, 0], ["Ru", "2d", 0.5, 0, 0.5], ["O", "4e", 0.1582, 0.0337, 0.2541], ["O", "4e", 0.1995, 0.6807, 0.0216], ["O", "4e", 0.3568, 0.223, 0.0517]], "relaxed_in": "r²SCAN", "starting_structure": "a calculated one from the Alexandria database"}, "ground_state": {"method": "r²SCAN", "program": "our DFT code", "energy_above_hull_meV_per_atom": 24, "magnetic_order": "antiferromagnetic"}, "notes_on_the_results": {"notes": ["The remaining notes are on the crystal's structure and ground state.", "One compound that might be among its lowest competing phases, Bi₁₅Ru₁₆O₅₅ (from the Materials Project, space group Cm, with 172 atoms in its primitive cell), went uncalculated, so the energy above the hull may be too low.", "The ground state's band edges weren't searched for again with spin–orbit coupling, so its gap with that may be too wide.", "Without a U, the gap in r²SCAN of a compound with moments on an open d shell can be several times too narrow."]}, "run_times": {"this_property": ["Our DFT code, r²SCAN single point with density of states (40 atoms, 80 k-points, 420-point k-mesh for the density of states, spin-polarised): 3.0 min on 16 vCPUs (AMD EPYC)."]}}